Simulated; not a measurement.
{"property": "adsorption energy", "adsorbate": "NH2", "adsorbate_name": "amino radical", "adsorbate_formula": "H2N", "surface": "bare C54-TiSi₂(001)", "series": ["Adsorption of NHx on bare C54-TiSi₂(001), changing the number of H", "Adsorption of the radicals CH3, NH2, OH and F on bare C54-TiSi₂(001), changing the element", "Adsorption of NH2 on bare silicides and aluminides, changing the compound"], "definition": "The energy of the slab with one adsorbate, less those of the relaxed clean slab and the free adsorbate, so that a negative one means binding. It has no zero-point, thermal or spin–orbit term.", "method": "Plane-wave PAW DFT, with a dipole correction and Gaussian smearing of 0.2 eV, extrapolated to none. r²SCAN+rVV10 relaxed the slabs at a cutoff of 570 eV with a shifted 2×2 mesh, and their energies are single points with a Γ-centred 3×3 mesh. rev-vdW-DF2, vdW-DF2, optB88-vdW and RPBE each relaxed the lowest structure and its references again, with no search of its own (so a looser form may be lower in it) and with the slab scaled to its own lattice, at 510 eV (570 for vdW-DF2 and optB88-vdW). The free adsorbate is in a box, at Γ with 0.01 eV of smearing. The DFT code's cutoffs are the middle of a smooth edge, and its single points have its search for lower electronic states. The slab's runs have no spin, and that with the adsorbate was tested for a magnetic state.", "slab": "The slab was cut from the bulk crystal, with 4 atomic layers. The lowest 2 are held at the bulk's places. Its cell has 32 Ti and 64 Si, and one adsorbate on one side, which is 0.64 per nm².", "search": "The learned potential PET-MAD with D3 and another learned potential proposed poses from 208 starts and 24 further moves. DFT took a few steps in 10 trials, and went on to relax 3. The search was for the whole molecule, and didn't look for its reactions, whose products may lie much lower. Starts were put in contact, so a barrier may lie between the gas and a structure here.", "known_errors": "This sort of face wasn't checked against measurements. On others r²SCAN+rVV10 mostly bound small adsorbates too strongly, with mean errors of 23% for atoms, radicals and CO on bare metals, 31% for other molecules there and 41% on bare conducting compounds. Against the RPA on its own structures, on Cu, Ru, Mo and TiN, r²SCAN+rVV10 bound molecules more strongly by 0.42 eV on average (44%, in 38 cases), and atoms and radicals by 0.45 eV (12%, in 17). rev-vdW-DF2 did so by 21% and 13%. In 70 random cases, two searches that were at least as thorough as this one differed by over 0.05 eV in five (by up to 1.2 eV, or about 50%), and in a sixth only one of them found a minimum with the molecule whole. So a lower structure is missed in a few per cent or more. In 25 cases, 1.3 to 2 times the area moved the energy by 0.02 eV on average (1%), and 0.19 at most. On ten metallic faces two more held layers moved CO's and O's energies by 0.06 eV on average (2%), and by 0.13 at most.", "notes": ["This four-layer slab takes a slight (2×1) distortion, which is calculated and not a measured one.", "The energies here count from a higher, metastable form."], "adsorption_energy_eV": {"r²SCAN+rVV10": -3.66, "rev-vdW-DF2": -3.73, "vdW-DF2": null, "optB88-vdW": -3.7, "RPBE": -3.16}, "why_null": {"vdW-DF2": "The slab doesn't keep its form in that functional, where atoms of the clean one moved by up to 1.1 Å."}, "agreement": "The 4 functionals agree on the sign. They span 0.57 eV, or 16% of r²SCAN+rVV10's value.", "in_r²SCAN+rVV10": {"geometry": {"about": "A bond here is a distance within 0.4 Å of the sum of two covalent radii, or 0.3 Å with H.", "binding": "Its N is bonded to 1 Si and 1 Ti of the surface.", "bonds_to_the_surface": {"adsorbate N (which had bonds to 2 H) to surface Ti": {"ang": [2.25], "bond_index_ICOBI": [0.38]}, "adsorbate N (which had bonds to 2 H) to surface Si": {"ang": [1.86], "bond_index_ICOBI": [0.67]}}, "height_of_its_lowest_N_over_the_outermost_Si_and_Ti_ang": 1.61, "its_most_changed_bonds_free_and_adsorbed_ang": {"N–H": [[1.026, 1.017], [1.026, 1.017]]}, "angles_free_and_adsorbed_deg": {"at its bonded N": [[102.8], [109.2]]}, "largest_move_in_the_slab_but_for_H_ang": {"Si": 0.18}, "shortest_distance_to_its_periodic_images_ang": 11.08}, "parts_of_the_energy_eV": {"straining_the_slab": 0.15, "straining_the_adsorbate": 0.03, "joining_the_two_in_those_shapes": -3.84}, "rVV10's_term_within_the_whole_eV": -0.13, "bader_charges_e": {"net_on_the_adsorbate's_atoms": -0.79, "at_its_closest_bonds_before_and_after": {"surface Ti": [1.23, 1.33], "adsorbate N (which had bonds to 2 H)": [-0.67, -1.54], "surface Si": [-0.66, 0.16]}}, "dipole_of_the_free_adsorbate_debye": 1.77, "work_function_clean_and_covered_eV": [3.84, 3.6], "d_band_centre_of_the_clean_site_from_the_fermi_level_eV": {"Ti": 0.96}, "moments_muB": {"free_adsorbate": 1.0, "clean_slab": 0.0, "slab_with_the_adsorbate": 0.0, "of_which_on_the_adsorbate_by_hirshfeld": 0.0}, "vibrations": {"about": "Harmonic and unscaled. The slab is fixed but for atoms bonded to the adsorbate (unless 6.5 or more times as heavy as their partner), so some modes are partly the slab's. The zero-point change is with all of it fixed. The adsorbed list has only modes with over 12% of their kinetic energy on the adsorbate. Modes against the surface are rough, and those under 100 cm⁻¹ aren't listed.", "free_per_cm": [3455, 3361, 1531], "adsorbed_per_cm": [3518, 3418, 1533, 828, 759, 614, 584, 332, 247, 223, 209, 198, 159], "change_of_zero_point_energy_on_adsorption_eV": 0.21}, "other_relaxed_structures": [{"binding": "Its N is bonded to 1 Si and 1 Ti of the surface. Within the slab 1 Si–Si and 2 Si–Ti bonds opened and 1 Si–Si bond formed.", "closest_bonds": ["adsorbate N (which had bonds to 2 H) to surface Ti, 2.22 Å", "adsorbate N (which had bonds to 2 H) to surface Si, 1.86 Å"], "energy_from_the_same_zero_eV": -3.63}, {"binding": "Its N is bonded to 1 Ti of the surface.", "closest_bonds": ["adsorbate N (which had bonds to 2 H) to surface Ti, 1.93 Å"], "energy_from_the_same_zero_eV": -3.31}], "structure": {"about": "In Å, from the slab's nearest atom, with z along the outward normal.", "cell_ang": [[12.547, 0.0, 0.0], [-1.763, 12.492, 0.0], [0.0, 0.0, 23.0]], "adsorbate": ["N -1.06 0.44 1.47", "H -1.18 -0.33 2.12", "H -0.83 1.28 1.99"], "nearest_atoms_of_the_slab": ["Si 0.00 0.00 0.00", "Ti -2.68 0.65 -0.08", "Si -0.99 3.03 -0.23", "Si -1.77 -2.08 -0.12", "Ti 1.70 2.33 -0.20", "Ti 0.89 -2.47 -0.19", "Ti -0.49 1.46 -2.18", "Si -3.55 3.09 -0.18", "Si 2.50 -0.13 -0.13", "Si -2.24 -0.67 -2.23"]}}, "as_the_other_functionals_relaxed_it": {"rev-vdW-DF2": {"lattice_longer_by_percent": 0.6, "bond_from_its_N_to_Ti_ang": 2.25}, "optB88-vdW": {"lattice_longer_by_percent": 1.0, "bond_from_its_N_to_Ti_ang": 2.25}, "RPBE": {"lattice_longer_by_percent": 1.3, "bond_from_its_N_to_Ti_ang": 2.29}}, "orbital_levels_from_the_vacuum_eV": {"about": "An empty level within 1.2 eV of the vacuum is left out.", "r²SCAN+rVV10": {"free_adsorbate": {"highest_filled": -7.51, "lowest_empty": -3.56}}}, "runs_below": "They are those on the slab with its adsorbate, and any that ran out of memory. The references' had like inputs, and are left out with their warnings. The first steps were stopped after six on purpose, which the DFT code can call a failure.", "run_times": ["relaxations with a learned potential, and not DFT (99 atoms): 20 s on one shared H100.", "search for poses with the learned potential PET-MAD-S 1.6.0 and D3 (99 atoms): 397 s on 16 vCPUs (AMD EPYC).", "r²SCAN+rVV10 first steps from several poses in the DFT code, 3 runs (99 atoms): 287 to 735 s each on 8 vCPUs (AMD EPYC).", "r²SCAN+rVV10 relaxation (99 atoms): 191 s on 8 vCPUs (AMD EPYC).", "r²SCAN+rVV10 forces at displaced structures, for vibrations, in the DFT code (99 atoms): 1,451 s on 8 vCPUs (AMD EPYC).", "r²SCAN+rVV10 single point (99 atoms): 2,221 s on 16 vCPUs (Intel Xeon).", "r²SCAN+rVV10 single point, 2 runs (99 atoms): 273 to 312 s each on 8 vCPUs (AMD EPYC).", "run in the DFT code that needed more memory: 457 s on 8 vCPUs (AMD EPYC).", "rev-vdW-DF2 relaxation (99 atoms): 122 s on 8 vCPUs (AMD EPYC).", "rev-vdW-DF2 single point (99 atoms): 79 s on 8 vCPUs (AMD EPYC).", "vdW-DF2 relaxation (99 atoms): 253 s on 8 vCPUs (AMD EPYC).", "vdW-DF2 single point (99 atoms): 90 s on 8 vCPUs (AMD EPYC).", "optB88-vdW relaxation (99 atoms): 149 s on 8 vCPUs (AMD EPYC).", "optB88-vdW single point (99 atoms): 76 s on 8 vCPUs (AMD EPYC).", "RPBE relaxation (99 atoms): 67 s on 8 vCPUs (AMD EPYC).", "RPBE single point (99 atoms): 325 s on 8 vCPUs (Intel Xeon)."]}